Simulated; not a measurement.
{"formula": "BaPb(CO3)2", "space_group": "C2/c", "property": "electric field gradients and quadrupole couplings", "method": {"name": "r²SCAN", "program": "dft", "known_error": "In our tests on 74 crystals, 83 quadrupole couplings of various elements lay typically 10% from the measured ones, and within 25% four times in five, though small ones can be far off."}, "notes": ["The gradients are for atoms at rest. Vzz is the tensor's principal value of largest size. A coupling is the size of eQVzz/h, for the isotope's tabulated quadrupole moment Q (Stone, IAEA, INDC(NDS)-0833, 2021). A site's number counts its element's sites in the structure's order.", "Spin–orbit coupling is left out, which can move the gradients at and beside Pb. In our tests it moved some heavy elements' by next to nothing, and Bi's in Bi₂Se₃ by over half.", "We haven't compared a gradient at Pb with measurement, so the known error doesn't cover it.", "The remaining notes are on the crystal's structure and ground state.", "The gap in r²SCAN is typically 20 to 30% too narrow, by our tests.", "With spin–orbit coupling a gap in r²SCAN is usually too narrow, so it needn't be nearer the real one than the gap without."], "caution": "Some of these results are doubtful; see the notes after them.", "structure": {"cell": {"a": 8.807, "b": 10.279, "c": 7.196, "beta": 112.89}, "sites": [["Ba", "4e", 0, 0.1462, 0.25], ["Pb", "4e", 0, 0.5982, 0.25], ["C", "8f", 0.2448, 0.3838, 0.2857], ["O", "8f", 0.1024, 0.3852, 0.1367], ["O", "8f", 0.1774, 0.2236, 0.6565], ["O", "8f", 0.1979, 0.0096, 0.6174]], "relaxed_in": "r²SCAN", "starting_structure": "a calculated one from the Alexandria database"}, "values": {"sites": {"Ba": {"Vzz_1e21_V_per_m2": -3.87, "asymmetry": 0.45, "isotope": "137Ba", "quadrupole_coupling_size_MHz": 22.1, "highest_NQR_line_MHz": 11.4}, "Pb": {"Vzz_1e21_V_per_m2": 4.22, "asymmetry": 0.32}, "C": {"Vzz_1e21_V_per_m2": 2.93, "asymmetry": 0.11}, "O1": {"Vzz_1e21_V_per_m2": 11.7, "asymmetry": 0.84, "Vzz_axis": "towards a neighbouring C", "isotope": "17O", "quadrupole_coupling_size_MHz": 7.23, "highest_NQR_line_MHz": 1.96}, "O2": {"Vzz_1e21_V_per_m2": -12.1, "asymmetry": 0.93, "Vzz_axis": "at 89° to its shortest bond (to C)", "isotope": "17O", "quadrupole_coupling_size_MHz": 7.5, "highest_NQR_line_MHz": 2.01}, "O3": {"Vzz_1e21_V_per_m2": 11.3, "asymmetry": 0.94, "Vzz_axis": "towards a neighbouring C", "isotope": "17O", "quadrupole_coupling_size_MHz": 7.02, "highest_NQR_line_MHz": 1.88}}}, "ground_state": {"method": "r²SCAN", "program": "dft", "energy_above_hull_meV_per_atom": 22, "magnetic_order": "none"}, "notes_on_the_results": {"notes": ["By Löwdin's projections, O1's p orbital along the axis of Vzz holds 1.43 electrons, and the two across it 1.72 each on average; O2's p orbital along the axis of Vzz holds 1.81 electrons, and the two across it 1.53 each on average; O3's p orbital along the axis of Vzz holds 1.43 electrons, and the two across it 1.71 each on average. These counts move charge from anions to cations, so they compare only between sites with like neighbours, and to about 0.03 electron. In our tests such counts followed large changes of a gradient, but not always those of about 10%.", "Where the asymmetry is near 1, Vzz's sign and axis say little."]}, "run_times": {"this_property": ["r²SCAN single point with electric field gradients (20 atoms, 144 k-points): 9 s on 16 vCPUs (Intel Xeon).", "r²SCAN single point (20 atoms, 144 k-points): 6 s on 16 vCPUs (AMD EPYC).", "Together these used 4.0 vCPU-minutes."]}}